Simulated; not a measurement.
{"formula": "BaCaAl4O8", "space_group": "Imm2", "property": "Seebeck coefficient against doping and temperature", "of": {"carriers": "holes"}, "method": {"name": "Boltzmann equation at a constant relaxation time, on r²SCAN's bands with spin–orbit coupling", "program": "The DFT code and BoltzTraP2 26.3.1", "known_error": "In our only tests with gaps over 1 eV in r²SCAN, on three oxides and TiCoSb, whose gaps reach 2.2 eV, it fell short of all 14 measured coefficients, typically by a third."}, "notes": ["BoltzTraP2 interpolated the bands from 105 k-points that symmetry leaves distinct, and misses further points near the edges by about 1 meV.", "Each mass is that of one parabolic band with as many holes and the same conductivity or Seebeck coefficient.", "While one sign of carrier conducts, the coefficient depends on how the relaxation time changes with energy, and not on its length. The second set of values has scattering in proportion to the density of states, which in doped crystals missed measurements by more, nearly always falling short, and sometimes had the wrong sign.", "Doping only moves the Fermi level in the static crystal's bands, which is crude at 10²¹ per cm³. Phonon drag and polarons are left out, and whether the crystal can be so doped or so heated isn't calculated.", "The remaining notes are on the crystal's structure and ground state.", "The gap in r²SCAN is typically 20 to 30% too narrow, by our tests."], "caution": "Some of these results are doubtful; see the notes after them.", "values": {"net_doping_per_cm3": [1e+18, 1e+19, 1e+20, 1e+21], "seebeck_coefficient_microvolt_per_K": {"300 K": [753, 555, 356, 155], "600 K": [815, 616, 418, 222], "900 K": [856, 657, 459, 262]}, "seebeck_coefficient_with_scattering_by_density_of_states_microvolt_per_K": {"300 K": [759, 561, 363, 163], "600 K": [796, 598, 399, 197], "900 K": [830, 632, 433, 234]}, "seebeck_coefficient_by_axis_microvolt_per_K": {"a": {"300 K": [746, 548, 351, 187], "600 K": [941, 743, 545, 354], "900 K": [945, 746, 548, 347]}, "b": {"300 K": [720, 522, 324, 142], "600 K": [894, 696, 499, 316], "900 K": [944, 746, 548, 351]}, "c": {"300 K": [755, 556, 358, 154], "600 K": [796, 597, 399, 198], "900 K": [828, 630, 431, 232]}}, "conductivity_over_relaxation_time_1e18_per_ohm_m_s": {"300 K": [0.0049, 0.049, 0.49, 4.5], "600 K": [0.0037, 0.037, 0.37, 3.5], "900 K": [0.0029, 0.029, 0.29, 2.7]}, "conductivity_over_relaxation_time_by_axis_1e18_per_ohm_m_s": {"a": {"300 K": [0.00084, 0.0084, 0.082, 0.64], "600 K": [0.0012, 0.012, 0.12, 1.3], "900 K": [0.0015, 0.015, 0.15, 1.6]}, "b": {"300 K": [0.00046, 0.0046, 0.044, 0.34], "600 K": [0.00041, 0.0041, 0.041, 0.41], "900 K": [0.00049, 0.0049, 0.049, 0.5]}, "c": {"300 K": [0.013, 0.13, 1.3, 13], "600 K": [0.0095, 0.095, 0.94, 8.7], "900 K": [0.0066, 0.066, 0.65, 6.1]}}, "fermi_level_below_the_valence_band_top_eV": {"300 K": [-0.18, -0.12, -0.06, 0.01], "600 K": [-0.4, -0.28, -0.16, -0.03], "900 K": [-0.64, -0.46, -0.28, -0.1]}, "conductivity_mass_in_electron_masses": {"300 K": [5.7, 5.7, 5.8, 6.2], "600 K": [7.6, 7.6, 7.7, 8.1], "900 K": [9.8, 9.8, 9.9, 10]}, "seebeck_mass_in_electron_masses": {"300 K": [7.5, 7.5, 7.4, 6.4], "600 K": [6.0, 6.0, 6.0, 5.8], "900 K": [5.5, 5.5, 5.5, 5.4]}, "highest_power_factor_over_relaxation_time_1e10_W_per_m_K2_s": {"300 K": 11, "600 K": 17, "900 K": 19}, "doping_at_that_power_factor_per_cm3": {"300 K": 7e+20, "600 K": 1e+21, "900 K": 1e+21}, "seebeck_coefficient_at_that_power_factor_microvolt_per_K": {"300 K": 186, "600 K": 222, "900 K": 262}, "gap_of_these_bands_eV": 5.35}, "structure": {"cell": {"a": 8.147, "b": 9.03, "c": 5}, "sites": [["Ba", "2a", 0, 0, 0], ["Ca", "2b", 0, 0.5, 0.4321], ["Al", "8e", 0.2047, 0.333, 0.9572], ["O", "4c", 0.2046, 0, 0.5592], ["O", "4d", 0, 0.3304, 0.0639], ["O", "8e", 0.2077, 0.3253, 0.6048]], "relaxed_in": "r²SCAN", "starting_structure": "a calculated one, made by putting other elements into a structure from the Materials Project or the Crystallography Open Database and relaxing it with the learned potential PET-OMat"}, "ground_state": {"method": "r²SCAN", "program": "dft", "energy_above_hull_meV_per_atom": 0, "magnetic_order": "none"}, "notes_on_the_results": {"notes": ["The holes are so heavy that they may hop rather than move in bands, which the calculation assumes.", "The bands have a gap of 5.35 eV, against a gap of 5.35 eV without spin–orbit coupling.", "Within 0.3 eV of their top, the valence bands have maxima at the zone-boundary point k = (0, 0.5, 0.5) (one valley, in one spin–orbit branch), at the zone-boundary point k = (0, 0.5, 0.5) (2 valleys, in one spin–orbit branch), at the zone-boundary point k = (0.5, 0.5, 0.5) (2 valleys, 0.13 eV lower), at the zone-boundary point k = (0.5, 0, 0.5) (one valley, 0.20 eV lower) and further off at other points. Here k is in the reciprocal axes of the conventional cell. Valleys with a barrier of under 15 meV between them count as one. Where the coupling parts the spins, a valley that is named for a point may lie beside it.", "The values without an axis are for grains of all orientations side by side. It can conduct under 5% as well along b as it does at best, so the coefficient there is of little use.", "The highest power factor is sought among the dopings of 10¹⁷ to 10²¹ per cm³ that give the coefficient the carriers' own sign, and leave the Fermi level within 0.5 eV of the gap. At 600 and 900 K it is still rising at one of those limits."]}, "run_times": {"this_property": ["r²SCAN+SOC single point with band energies, 3 runs (14 atoms, 45 k-points): from 15 s (bands at 51 k-points) to 34 s (bands at 67 k-points) on 16 vCPUs (Intel Xeon), summing to 64 s.", "BoltzTraP2, band interpolation and Boltzmann transport (14 atoms, 22 bands, 105 irreducible k-points): 9 s on 4 vCPUs (AMD EPYC).", "BoltzTraP2, band interpolation and search for valleys (14 atoms, 22 bands, 105 irreducible k-points): 3 s on 4 vCPUs (AMD EPYC).", "Together these used 18 vCPU-minutes."]}}